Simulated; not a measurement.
{"step": "Ru(chd)* + O* → Ru(cyclo[CH2CHCHCHCHCH])* + OH*", "abbreviations": {"chd": "1,3-cyclohexadiene, C6H8"}, "face": "Ru(0001)", "about": "Part of a network of reactions for the thermal atomic layer deposition of Ru on itself. The slab was cut from the crystal at rev-vdW-DF2's lattice (a = 2.711, c = 4.276 Å), and is 6.4 Å thick, with its lowest 50% of atoms held. In rev-vdW-DF2's tests of this slab with Cl, CO and an adatom, a finer k-mesh than the energies' moved an energy of adsorption by up to 0.01 eV (0.5%), a wider cell (where the site was the same) by 0.01 eV (0.6%), and more held layers by 0.07 eV (3.3%), where the percentages are of those energies' mean size.", "method": "Plane-wave PAW DFT in our DFT code. rev-vdW-DF2 made the structures and vibrations, from starts that learned potentials proposed, and r²SCAN+rVV10, optB88-vdW and RPBE are single points on those structures. optB88-vdW is close kin to rev-vdW-DF2, so their agreement shows little, and RPBE has no dispersion, so it binds large fragments too weakly. A star marks what is adsorbed. Each fragment is alone in its cell on a clean face, where a film that grows is crowded and rough. Energies are electronic, with no zero-point energy unless they say so. The slab is Ru64, with its lowest 32 atoms held, in a cell of 1.02 nm² by 25 Å, with a dipole correction. Its k-mesh is 2×2 shifted for structures and 3×3 shifted for energies, which are extrapolated from a Gaussian smearing of 0.2 eV. Each energy had a search for lower electronic states. rev-vdW-DF2's also tested for a magnet, and the other methods have spin only where it found one. Wavenumbers are with the slab held still, so by the reduced mass the stretch of a bond to one of its atoms is too low, by up to about half where that atom is much the lighter. Reactants and products are each at their lowest found, and apart, from runs that aren't among those timed here. Atoms count as bonded within 1.22 times the sum of their covalent radii plus 0.1 Å, and hollows of different stacking aren't told apart.", "search": "The learned potential PET-MAD began 18 scans and 40 guesses with the bonds half made, and refined the lowest, which it also tried at 24 other places. Another learned potential climbed from 32 copies of the lowest tops. DFT tried 4 of the lowest paths, and a lower one may exist. Moves between sites and conformers are taken to be faster than the step. One calculator jumped between all these structures, which is the likely cause of any warning on its trajectory's energy.", "known_errors": ["Against 15 barriers of small molecules on Ru, Rh, Ir and NiAl, derived from measurements (three are those of functionals that match molecular beams, one of them RPBE), the mean absolute error was 0.41 eV (46% of the mean size) in rev-vdW-DF2, 0.50 (55%) in r²SCAN+rVV10, 0.35 (39%) in optB88-vdW and 0.16 (18%) in RPBE. On average rev-vdW-DF2 put the 7 from the gas 0.56 eV (77%) too low, the 5 splittings on the surface 0.29 eV (31%) too low and the 3 recombinations 0.28 eV (22%) too high. In rev-vdW-DF2, 29 differences between them of over 0.2 eV (0.87 on average) were 58% off, and 86% had the right sign. So rev-vdW-DF2 missed our pass mark (0.2 eV and 25%, with differences under 50% off and 85% right in sign). RPBE met it. Trends between faces are barely tested. No measured case had a halogen, a precursor or a large ligand, or was on Mo or a silicide.", "In all 26 whole reactions that were checked against tabulated enthalpies (of metal halides, carbonyls and RuO₄), all four methods put the way from the gaseous precursor to the film too far uphill, by a mean 1.6 to 1.9 eV a molecule (47% to 57% of the mean size). Their spread doesn't show this error, and how it's shared among the steps is unknown.", "A random 162 steps were searched again on PET-MAD alone, about three times as hard and from another seed. In rev-vdW-DF2 its top was over 0.1 eV lower (about 14% of a typical barrier) in 24, and that much higher in 11. Only 10 of the lower ones were converged saddles that lead to the products, and those were at most 0.5 eV lower.", "As a test of the program alone, VASP made r²SCAN+rVV10 single points on the same structures for 1099 steps of smaller fragments without spin. Its barriers differed from our DFT code's by a mean 0.004 eV (0.6% of their mean size), and by at most 0.03."], "outcome": "The top is a saddle that was converged on DFT's forces, with a negative curvature along its mode. DFT relaxations from its two sides gave the structures before and after it. Those could stop at 0.05 eV/Å, so either may be a shelf and no true minimum.", "top_above_the_reactants_eV": {"rev-vdW-DF2": 1.32, "r²SCAN+rVV10": 1.42, "optB88-vdW": 1.38, "RPBE": 1.4, "range": "0.10 eV, 7% of their mean size (0.10 eV without RPBE)"}, "reaction_energy_eV": {"rev-vdW-DF2": 0.29, "r²SCAN+rVV10": 0.25, "optB88-vdW": 0.42, "RPBE": 0.93, "range": "0.68 eV, 144% of their mean size (0.17 eV without RPBE)", "signs": "agree"}, "rates": {"about": "By transition-state theory, at kT/h over the highest in free energy of the top and the two sides, with no tunnelling, diffusion or count of equivalent paths. Where two fragments meet, a constant is per site, and is to be multiplied by both coverages. The adsorbate's atoms vibrate harmonically on a rigid slab, with imaginary modes and those under 50 cm⁻¹ raised to that, which understates the entropy of what is loosely bound.", "°C": [200, 300, 400], "forward": {"rev-vdW-DF2_zero_point_change_to_the_top_eV": -0.17, "rev-vdW-DF2_prefactor_over_the_top_at_300_°C_per_s": "5.8e+12", "log10_rate_constant_per_s": {"rev-vdW-DF2": [0.5, 2.7, 4.3], "r²SCAN+rVV10": [-0.6, 1.8, 3.5], "optB88-vdW": [-0.2, 2.2, 3.8], "RPBE": [-0.3, 2.0, 3.7], "range": [1.1, 0.9, 0.8], "range_without_RPBE": [1.1, 0.9, 0.8]}}, "backward": {"rev-vdW-DF2_zero_point_change_to_the_top_eV": -0.06, "rev-vdW-DF2_prefactor_over_the_top_at_300_°C_per_s": "2.5e+13", "log10_rate_constant_per_s": {"rev-vdW-DF2": [3.1, 4.9, 6.2], "r²SCAN+rVV10": [1.5, 3.6, 5.1], "optB88-vdW": [3.7, 5.4, 6.6], "RPBE": [9.0, 9.8, 10.3], "range": [7.5, 6.2, 5.2], "range_without_RPBE": [2.2, 1.8, 1.5]}}}, "in_rev-vdW-DF2": {"apart": {"Ru(chd)*": "Ru to 3 Ru", "O*": "O to 3 Ru", "Ru(cyclo[CH2CHCHCHCHCH])*": "Ru to 3 Ru; C to 1 Ru (×2); C to 3 Ru", "OH*": "O to 3 Ru"}, "along_the_path": {"before": {"eV_against_the_top_on_the_structures_mesh": -0.98, "parting_C8–H9_Å": 1.1, "forming_H9–O16_Å": 2.35, "bonded": "Ru to 3 Ru; O to 3 Ru"}, "top": {"eV_against_the_top_on_the_structures_mesh": 0.0, "parting_C8–H9_Å": 1.46, "forming_H9–O16_Å": 1.22, "bonded": "Ru to 3 Ru; O to 3 Ru"}, "after": {"eV_against_the_top_on_the_structures_mesh": -0.34, "parting_C8–H9_Å": 2.47, "forming_H9–O16_Å": 0.98, "bonded": "Ru to 3 Ru; O to 3 Ru"}}, "at_the_top": {"bonds_to_the_slab_Å": {"Ru1–Ru(s)": [2.35, 2.62, 2.64], "O16–Ru(s)": [2.07, 2.11, 2.11]}, "own_bonds_Å": {"Ru1–C2": 2.21, "Ru1–C4": 2.22, "C2–C4": 1.43, "Ru1–C6": 2.24, "C4–C6": 1.42, "Ru1–C8": 2.44, "C6–C8": 1.45, "C8–C11": 1.52, "Ru1–C14": 2.22, "C2–C14": 1.42, "C11–C14": 1.52, "H9–O16": 1.22}, "bader_charge_e": -0.49, "bader_charges_e": {"Ru1": 0.29, "C2": -0.09, "C4": -0.09, "C6": -0.1, "C8": -0.19, "C11": 0.07, "C14": -0.1, "O16": -0.97}, "work_function_eV": {"clean": 5.3, "with_it": 4.19}, "d_band_centre_of_the_bonded_atoms_when_clean_eV": -1.46, "largest_move_of_a_slab_atom_Å": 0.12, "wavenumbers_cm-1": "1378i 44 62 73 85 106 144 228 275 317 322 339 348 410 517 535 539 576 709 791 814 860 884 895 915 942 978 1011 1058 1108 1117 1125 1169 1221 1273 1301 1359 1401 1421 1432 1461 2847 2965 2975 3072 3083 3087 3103", "structure_Å": "Ru1 0.00 0.00 1.94; C2 1.21 0.60 3.69; H3 2.30 0.71 3.58; C4 0.66 -0.68 3.95; H5 1.30 -1.55 4.07; C6 -0.76 -0.85 3.87; H7 -1.17 -1.86 3.93; C8 -1.65 0.27 3.72; H9 -2.30 0.25 2.41; H10 -2.67 0.09 4.09; C11 -1.07 1.66 3.98; H12 -1.69 2.42 3.49; H13 -1.04 1.90 5.06; C14 0.32 1.66 3.38; H15 0.75 2.62 3.06; O16 -3.01 0.23 1.42; Ru(s) -1.69 -0.68 0.06; Ru(s) 1.21 -0.66 0.03; Ru(s) -0.24 1.82 0.04; Ru(s) -4.35 -0.64 0.05; Ru(s) -2.99 1.77 0.04"}}, "run_times": ["a search for a fragment's poses with the learned potential PET-MAD (79 atoms): 239 s on 16 vCPUs (AMD EPYC).", "a search for a step's saddles with the learned potential PET-MAD (80 atoms): 1,182 s on 16 vCPUs (AMD EPYC).", "rev-vdW-DF2 search for a saddle and its ends in our DFT code, with the learned potential PET-MAD choosing the steps, 2 runs (80 atoms): 557 to 1,429 s each on 16 vCPUs (AMD EPYC).", "rev-vdW-DF2 relaxation of a slab in our DFT code (64 atoms): 29 s on 16 vCPUs (AMD EPYC).", "rev-vdW-DF2 single point on a slab in our DFT code, with a search for lower electronic states, 3 runs (64 to 80 atoms): 18 to 319 s each on 16 vCPUs (AMD EPYC).", "r²SCAN+rVV10 single point on a slab in our DFT code, with a search for lower electronic states, 2 runs (64 to 80 atoms): 115 to 144 s each on 16 vCPUs (AMD EPYC).", "optB88-vdW single point on a slab in our DFT code, with a search for lower electronic states, 2 runs (64 to 80 atoms): 35 to 48 s each on 16 vCPUs (AMD EPYC).", "RPBE single point on a slab in our DFT code, with a search for lower electronic states, 2 runs (64 to 80 atoms): 31 to 61 s each on 16 vCPUs (AMD EPYC).", "searches for saddles and their ends with a learned potential, and not DFT (80 atoms): 19 s on one shared H100.", "rev-vdW-DF2 force constants of an adsorbate by finite differences in our DFT code, 3 runs (80 atoms): 372 to 495 s each on 16 vCPUs (AMD EPYC)."]}